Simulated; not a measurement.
{"material": "amorphous Ca₀.₆Al₀.₄O₁.₂ on monolayer MoTe₂", "family": "amorphous insulators on monolayer channels", "design": {"channel": "MoTe2", "host": "Ca", "guest": "Al", "share": 0.4, "nitrogen": 0}, "what": "one periodic stack of amorphous Ca₀.₆Al₀.₄O₁.₂ and monolayer MoTe₂, with two interfaces", "formula": "Al30Ca45Mo12H8O94Te24", "method": "A stack is periodic, with one perfect trigonal prismatic sheet of 12 formula units between the two faces of a film of the insulator. The film was melted and quenched alone by the learned potential PET-MAD, with every mass set to 25 u, and four hydrogens on each face, which extra anions balance (two H₂O in an oxide). Restraints kept it within 21 Å, the anions apart, and each hydrogen on an anion near its face. That potential, with D3's dispersion, laid the sheet on the film and set the stack's height. Then r²SCAN+rVV10 relaxed its atoms for up to about eight steps at Γ, and r²SCAN at one other k-point lined up the sheet and the film's middle by the potentials at their atoms. The insulator's edges are medians over 6 cells of the glass alone, which PET-MAD quenched and r²SCAN relaxed. They are from PBE0 with 1/ε∞ of exact exchange, in one snapshot of PET-MAD's zero-point and 300 K vibrations. The sheet is cut from the 2H crystal, as r²SCAN+rVV10 relaxes that. Its edges are the free sheet's in HSE06, each moved as spin–orbit coupling moves r²SCAN's. The code is our DFT code, but for the crystal, the spin–orbit shifts and the glass's ε∞, which are VASP's.", "check_against_measurements": {"summary": "This method failed its check, against 20 barriers for holes by photoemission on MoS₂ and WS₂ of one or more layers. A change of insulator was 1.31 eV off (root mean square), where 0.5 was allowed and predicting no change gives 1.28. The values were 1.0 eV off, and the worst, one each of TiO₂ and ZnO, 2.5 eV. Three changes of channel on silica were 0.95 eV off, against 0.57. Six conduction edges by internal photoemission were from 0.4 eV too low to 1.4 eV too high. These figures are from before hydrogen was tethered to the anions in the melt. The channel's gap, which the barrier for electrons subtracts, is unchecked, as are the density, the permittivity and the bonds.", "properties": {}}, "caveats": ["The barriers rest on the dipoles of the film's faces, which the potential and the assumed amount of hydrogen set, and the standard errors leave that out. The potential feels no long-range field, and nothing keeps a film unpolarised. So a stack's barriers are for the film's middle, between faces whose own can differ by 2 eV. An insulator that is grown on a sheet may meet it quite differently, and its screening of the sheet's gap isn't included.", "A stack has a gap if r²SCAN gives it over 0.3 eV at its one k-point. The others are averaged in, and the mean is unsound if they are the majority.", "By our own rule, a cell is partly crystallised if its cations' strongest Bragg peak is over half a perfect crystal's. Glassy ones have 0.15 to 0.4 of it, and some lie between.", "The hybrid's gaps of these glasses can miss those of real films by about 2 eV either way. Silica's is 9.9 eV against a measured 8.9 (Afanas'ev and Stesmans, 2000).", "The quick quench leaves defects in some films, such as molecules of water, or silicon with under four anions."], "this_stack": {"electron_barrier_ev": 2.109, "hole_barrier_ev": 2.514, "r2scan_gap_at_one_k_point_ev": 1.487}, "mean_of_all_stacks": {"electron_barrier_ev": 2.699, "hole_barrier_ev": 1.922, "percent_with_a_gap": 100.0}, "partly_crystallised": false, "strongest_bragg_peak_of_the_cations": 0.172, "closest_pair_across_without_hydrogen": {"atoms": "Te–O", "angstrom": 3.18}, "hydrogens_on_no_anion": 0, "oxygens_with_two_or_more_hydrogens": 0, "quench_ps": 13.8, "structure_from_learned_potential": {"lattice_angstrom": [[12.271, 0.0, 0.0], [-6.135, 10.627, 0.0], [0.0, 0.0, 27.432]], "sites_fractional": [["Mo", 0.1956, 0.6961, 0.0604], ["Te", 0.8663, 0.3619, 0.9924], ["Te", 0.8624, 0.3601, 0.1242], ["Mo", 0.3638, 0.0286, 0.0578], ["Te", 0.0317, 0.694, 0.9926], ["Te", 0.0291, 0.6959, 0.1246], ["Mo", 0.1971, 0.1935, 0.0572], ["Te", 0.8642, 0.8614, 0.9912], ["Te", 0.8645, 0.8602, 0.1224], ["Mo", 0.3671, 0.5291, 0.0586], ["Te", 0.0311, 0.1952, 0.9919], ["Te", 0.0317, 0.1917, 0.1239], ["Mo", 0.5297, 0.8597, 0.0571], ["Te", 0.1964, 0.5286, 0.997], ["Te", 0.198, 0.5273, 0.1246], ["Mo", 0.5315, 0.3611, 0.0567], ["Te", 0.1968, 0.0269, 0.9918], ["Te", 0.1969, 0.0273, 0.1231], ["Mo", 0.697, 0.6957, 0.0571], ["Te", 0.3639, 0.3619, 0.9916], ["Te", 0.3656, 0.3599, 0.1217], ["Mo", 0.8651, 0.0278, 0.0574], ["Te", 0.5295, 0.6935, 0.9915], ["Te", 0.5326, 0.6964, 0.1234], ["Mo", 0.6974, 0.1966, 0.0573], ["Te", 0.3593, 0.8574, 0.9936], ["Te", 0.3663, 0.8641, 0.1235], ["Mo", 0.8658, 0.5282, 0.0583], ["Te", 0.5299, 0.1935, 0.9915], ["Te", 0.5302, 0.1954, 0.1229], ["Mo", 0.0305, 0.8607, 0.0573], ["Te", 0.7003, 0.5297, 0.9921], ["Te", 0.6968, 0.5281, 0.1223], ["Mo", 0.0285, 0.3578, 0.0596], ["Te", 0.6979, 0.0284, 0.9925], ["Te", 0.6948, 0.0283, 0.1212], ["Ca", 0.7, 0.2869, 0.6534], ["O", 0.0118, 0.6862, 0.2896], ["Ca", 0.4532, 0.2122, 0.7419], ["Ca", 0.9844, 0.4328, 0.8383], ["Al", 0.8203, 0.9857, 0.4238], ["Al", 0.797, 0.7957, 0.3417], ["Ca", 0.5342, 0.7658, 0.4218], ["O", 0.1117, 0.2626, 0.5895], ["O", 0.9182, 0.0216, 0.4768], ["Ca", 0.616, 0.2091, 0.8433], ["Al", 0.1076, 0.7767, 0.8399], ["O", 0.9958, 0.7909, 0.8736], ["Ca", 0.981, 0.6254, 0.7452], ["O", 0.5402, 0.794, 0.3343], ["Ca", 0.76, 0.532, 0.3125], ["Ca", 0.4947, 0.5618, 0.5435], ["Al", 0.1736, 0.7821, 0.2835], ["O", 0.902, 0.8441, 0.5867], ["Ca", 0.5969, 0.0127, 0.7427], ["O", 0.417, 0.6198, 0.6153], ["Al", 0.5138, 0.6397, 0.3278], ["Ca", 0.7524, 0.1623, 0.3756], ["O", 0.246, 0.1362, 0.7339], ["O", 0.925, 0.4705, 0.5165], ["O", 0.6028, 0.8588, 0.6017], ["O", 0.4241, 0.8373, 0.551], ["O", 0.8586, 0.9367, 0.3084], ["Ca", 0.7174, 0.4672, 0.5311], ["O", 0.6232, 0.5228, 0.5921], ["Al", 0.2375, 0.7348, 0.4308], ["Al", 0.5148, 0.3662, 0.6089], ["O", 0.5816, 0.2794, 0.584], ["O", 0.85, 0.0193, 0.6433], ["O", 0.8216, 0.9872, 0.2178], ["O", 0.6883, 0.0692, 0.8195], ["O", 0.886, 0.7097, 0.7829], ["O", 0.8311, 0.6466, 0.48], ["O", 0.042, 0.8968, 0.4972], ["O", 0.386, 0.5332, 0.2917], ["O", 0.196, 0.1644, 0.5065], ["Al", 0.6883, 0.9596, 0.6507], ["O", 0.509, 0.004, 0.8892], ["Ca", 0.1623, 0.088, 0.8097], ["O", 0.588, 0.3734, 0.8777], ["Ca", 0.1368, 0.7159, 0.6242], ["O", 0.6374, 0.8675, 0.7045], ["O", 0.5719, 0.3453, 0.3147], ["Al", 0.9335, 0.9377, 0.6391], ["O", 0.9617, 0.4201, 0.7391], ["O", 0.9212, 0.593, 0.6001], ["O", 0.5039, 0.9853, 0.2621], ["O", 0.9056, 0.8318, 0.6867], ["Ca", 0.133, 0.9979, 0.568], ["Al", 0.5848, 0.9391, 0.8538], ["O", 0.946, 0.3427, 0.3577], ["O", 0.1593, 0.4206, 0.7933], ["Al", 0.3084, 0.8805, 0.5276], ["O", 0.2814, 0.8411, 0.8548], ["O", 0.9437, 0.9616, 0.811], ["O", 0.9937, 0.1915, 0.282], ["O", 0.1746, 0.3209, 0.3739], ["Ca", 0.1527, 0.5297, 0.5017], ["Ca", 0.3047, 0.6357, 0.8221], ["O", 0.0792, 0.4402, 0.2713], ["Al", 0.4337, 0.7678, 0.6074], ["O", 0.3536, 0.7885, 0.6544], ["Ca", 0.4207, 0.2402, 0.4895], ["O", 0.2319, 0.2646, 0.8502], ["O", 0.2028, 0.7499, 0.4933], ["O", 0.8946, 0.731, 0.3495], ["O", 0.0974, 0.0386, 0.6438], ["Ca", 0.4202, 0.8838, 0.3378], ["O", 0.9227, 0.1258, 0.3923], ["Ca", 0.0538, 0.5496, 0.3359], ["Al", 0.0734, 0.0391, 0.4692], ["O", 0.2662, 0.173, 0.3189], ["Ca", 0.1099, 0.9303, 0.7138], ["O", 0.5541, 0.4138, 0.7744], ["O", 0.1865, 0.482, 0.8802], ["O", 0.1422, 0.7639, 0.701], ["O", 0.3511, 0.8885, 0.4124], ["O", 0.7245, 0.4393, 0.3903], ["O", 0.2808, 0.2812, 0.2306], ["Al", 0.9498, 0.4721, 0.5797], ["Ca", 0.4098, 0.3653, 0.3401], ["Ca", 0.8539, 0.0537, 0.8542], ["Ca", 0.8542, 0.2174, 0.5035], ["O", 0.5194, 0.3502, 0.6737], ["Ca", 0.727, 0.5345, 0.8253], ["O", 0.5563, 0.1385, 0.3648], ["O", 0.3577, 0.3129, 0.5877], ["O", 0.6736, 0.9789, 0.4223], ["O", 0.0763, 0.6504, 0.4107], ["O", 0.1159, 0.5461, 0.5847], ["Ca", 0.2729, 0.6166, 0.2502], ["O", 0.1205, 0.0171, 0.4113], ["O", 0.7369, 0.245, 0.4509], ["Ca", 0.607, 0.201, 0.2747], ["Al", 0.621, 0.4715, 0.7168], ["Al", 0.5858, 0.295, 0.3751], ["Ca", 0.5521, 0.0571, 0.4515], ["O", 0.7812, 0.8308, 0.4048], ["O", 0.3628, 0.1032, 0.229], ["Al", 0.3574, 0.9647, 0.2453], ["Al", 0.5937, 0.8832, 0.5374], ["Ca", 0.772, 0.8001, 0.7445], ["Al", 0.9479, 0.039, 0.2594], ["O", 0.6628, 0.0417, 0.5258], ["O", 0.2075, 0.8713, 0.5746], ["Al", 0.1236, 0.4483, 0.7351], ["Al", 0.3256, 0.9458, 0.8002], ["O", 0.6639, 0.8804, 0.8888], ["Ca", 0.0672, 0.0939, 0.3484], ["O", 0.8437, 0.4027, 0.2764], ["O", 0.2482, 0.8077, 0.2261], ["O", 0.8654, 0.3231, 0.605], ["O", 0.7654, 0.1639, 0.2929], ["O", 0.2553, 0.6129, 0.7299], ["O", 0.7278, 0.7296, 0.8366], ["Ca", 0.2213, 0.4666, 0.6155], ["O", 0.5147, 0.8053, 0.8157], ["O", 0.546, 0.4477, 0.492], ["Ca", 0.1921, 0.3496, 0.2879], ["Ca", 0.4324, 0.4006, 0.843], ["Ca", 0.9573, 0.2285, 0.6406], ["O", 0.2714, 0.9366, 0.3046], ["Ca", 0.8241, 0.82, 0.511], ["Ca", 0.795, 0.6589, 0.6361], ["Ca", 0.995, 0.7864, 0.4189], ["Ca", 0.3132, 0.0602, 0.3741], ["O", 0.1369, 0.3614, 0.6867], ["Ca", 0.3044, 0.4576, 0.4324], ["O", 0.085, 0.0352, 0.2513], ["O", 0.9826, 0.2514, 0.8594], ["Ca", 0.6588, 0.5627, 0.4277], ["O", 0.6658, 0.6612, 0.3158], ["Ca", 0.546, 0.0828, 0.5772], ["O", 0.462, 0.5875, 0.8556], ["O", 0.3062, 0.6382, 0.4377], ["Ca", 0.8865, 0.4456, 0.4346], ["Al", 0.2487, 0.1316, 0.2563], ["O", 0.4246, 0.103, 0.8095], ["O", 0.7703, 0.4733, 0.7131], ["Al", 0.7955, 0.3653, 0.7515], ["O", 0.4476, 0.2638, 0.4077], ["Ca", 0.6736, 0.9558, 0.2773], ["Al", 0.2836, 0.7653, 0.7125], ["O", 0.6064, 0.7684, 0.5052], ["Ca", 0.2272, 0.2317, 0.6681], ["Al", 0.0278, 0.2908, 0.3968], ["O", 0.0867, 0.6367, 0.8168], ["O", 0.6384, 0.6173, 0.7029], ["O", 0.2818, 0.4401, 0.5203], ["Al", 0.8978, 0.809, 0.8318], ["O", 0.2409, 0.7022, 0.314], ["Al", 0.1423, 0.3357, 0.8478], ["O", 0.0355, 0.3568, 0.4539], ["O", 0.4071, 0.0404, 0.5116], ["O", 0.7945, 0.3948, 0.8137], ["O", 0.6624, 0.2241, 0.7357], ["O", 0.1653, 0.9016, 0.7951], ["Al", 0.2283, 0.2915, 0.5473], ["Ca", 0.0093, 0.7071, 0.5247], ["O", 0.6464, 0.0772, 0.6517], ["Al", 0.5925, 0.7363, 0.8533], ["Al", 0.9252, 0.297, 0.2905], ["O", 0.4872, 0.5662, 0.3883], ["O", 0.3772, 0.8893, 0.7522], ["Ca", 0.4851, 0.6637, 0.6958], ["H", 0.9696, 0.7206, 0.314], ["H", 0.3658, 0.3357, 0.2204], ["H", 0.8977, 0.4601, 0.2516], ["H", 0.8337, 0.0432, 0.1913], ["H", 0.3381, 0.8905, 0.8811], ["H", 0.5176, 0.9961, 0.9237], ["H", 0.2043, 0.4908, 0.9146], ["H", 0.5938, 0.3819, 0.9126]]}, "structure_after_r2scan": {"lattice_angstrom": [[12.271, 0.0, 0.0], [-6.135, 10.627, 0.0], [0.0, 0.0, 27.432]], "sites_fractional": [["Mo", 0.2403, 0.7403, 0.0616], ["Te", 0.912, 0.3934, 0.9897], ["Te", 0.9084, 0.3929, 0.1272], ["Mo", 0.4234, 0.0606, 0.0592], ["Te", 0.0787, 0.7249, 0.9901], ["Te", 0.0723, 0.7262, 0.1281], ["Mo", 0.2427, 0.2409, 0.0586], ["Te", 0.9094, 0.8927, 0.9887], ["Te", 0.9116, 0.8924, 0.1259], ["Mo", 0.4268, 0.5609, 0.0601], ["Te", 0.0777, 0.2275, 0.99], ["Te", 0.0761, 0.2236, 0.1276], ["Mo", 0.5615, 0.8771, 0.0587], ["Te", 0.2437, 0.5606, 0.0028], ["Te", 0.2428, 0.5582, 0.121], ["Mo", 0.5633, 0.379, 0.058], ["Te", 0.2425, 0.0596, 0.9981], ["Te", 0.2394, 0.0576, 0.1184], ["Mo", 0.7432, 0.7429, 0.0579], ["Te", 0.4098, 0.3951, 0.9907], ["Te", 0.4121, 0.3925, 0.1262], ["Mo", 0.9263, 0.0598, 0.0577], ["Te", 0.5744, 0.7248, 0.9902], ["Te", 0.5793, 0.7287, 0.1278], ["Mo", 0.7437, 0.2436, 0.0575], ["Te", 0.4043, 0.8881, 0.9936], ["Te", 0.4113, 0.8951, 0.1276], ["Mo", 0.9259, 0.5595, 0.0582], ["Te", 0.5751, 0.2247, 0.9904], ["Te", 0.5772, 0.2277, 0.1269], ["Mo", 0.0604, 0.876, 0.0571], ["Te", 0.745, 0.5612, 0.998], ["Te", 0.7443, 0.5612, 0.1179], ["Mo", 0.06, 0.3757, 0.0597], ["Te", 0.7429, 0.0598, 0.9977], ["Te", 0.7438, 0.0627, 0.1155], ["Ca", 0.6859, 0.2816, 0.6539], ["O", 0.0054, 0.6751, 0.2871], ["Ca", 0.4386, 0.2072, 0.7417], ["Ca", 0.975, 0.4305, 0.8395], ["Al", 0.811, 0.9743, 0.4217], ["Al", 0.7904, 0.7836, 0.3405], ["Ca", 0.5199, 0.753, 0.4216], ["O", 0.0969, 0.2551, 0.5892], ["O", 0.9061, 0.0154, 0.4762], ["Ca", 0.6072, 0.2105, 0.8393], ["Al", 0.0983, 0.7739, 0.8415], ["O", 0.9834, 0.7857, 0.8739], ["Ca", 0.9735, 0.6214, 0.7466], ["O", 0.5294, 0.7806, 0.3338], ["Ca", 0.7482, 0.5185, 0.3124], ["Ca", 0.4837, 0.5535, 0.5441], ["Al", 0.1673, 0.7714, 0.2826], ["O", 0.888, 0.8399, 0.5866], ["Ca", 0.5866, 0.0102, 0.7407], ["O", 0.406, 0.6149, 0.6156], ["Al", 0.504, 0.6267, 0.328], ["Ca", 0.7459, 0.1533, 0.374], ["O", 0.2325, 0.1311, 0.7345], ["O", 0.9179, 0.466, 0.5166], ["O", 0.5918, 0.8537, 0.6016], ["O", 0.4133, 0.8304, 0.5508], ["O", 0.8522, 0.9246, 0.3071], ["Ca", 0.7076, 0.4604, 0.5323], ["O", 0.6118, 0.5147, 0.593], ["Al", 0.227, 0.7268, 0.4303], ["Al", 0.5019, 0.3582, 0.6092], ["O", 0.5674, 0.2707, 0.584], ["O", 0.8395, 0.0171, 0.644], ["O", 0.8112, 0.9778, 0.2169], ["O", 0.6806, 0.0683, 0.8162], ["O", 0.8787, 0.7093, 0.7819], ["O", 0.8183, 0.6371, 0.48], ["O", 0.0281, 0.8882, 0.4965], ["O", 0.3773, 0.5196, 0.2915], ["O", 0.183, 0.1562, 0.5067], ["Al", 0.6773, 0.9548, 0.6505], ["O", 0.5078, 0.0135, 0.8862], ["Ca", 0.1596, 0.0885, 0.812], ["O", 0.5857, 0.3765, 0.8778], ["Ca", 0.1263, 0.7132, 0.6245], ["O", 0.6252, 0.8623, 0.7042], ["O", 0.5605, 0.3338, 0.3148], ["Al", 0.92, 0.9328, 0.6392], ["O", 0.9529, 0.416, 0.7394], ["O", 0.911, 0.5908, 0.5987], ["O", 0.4986, 0.974, 0.2625], ["O", 0.8893, 0.8262, 0.6866], ["Ca", 0.116, 0.9875, 0.5682], ["Al", 0.5787, 0.9412, 0.8522], ["O", 0.9393, 0.3324, 0.3565], ["O", 0.1516, 0.4212, 0.795], ["Al", 0.2989, 0.8746, 0.5268], ["O", 0.2731, 0.8415, 0.8562], ["O", 0.9411, 0.9623, 0.8104], ["O", 0.985, 0.1797, 0.2811], ["O", 0.1683, 0.3103, 0.3718], ["Ca", 0.1415, 0.5226, 0.5018], ["Ca", 0.2946, 0.6341, 0.8241], ["O", 0.0722, 0.4295, 0.2701], ["Al", 0.4224, 0.7627, 0.6078], ["O", 0.3441, 0.7854, 0.6552], ["Ca", 0.4081, 0.2289, 0.4899], ["O", 0.2254, 0.2658, 0.8517], ["O", 0.1935, 0.7432, 0.4927], ["O", 0.8868, 0.7178, 0.3477], ["O", 0.0842, 0.0302, 0.6444], ["Ca", 0.4132, 0.8745, 0.3379], ["O", 0.9152, 0.1162, 0.3914], ["Ca", 0.0451, 0.5395, 0.3355], ["Al", 0.0618, 0.0309, 0.4686], ["O", 0.2561, 0.1613, 0.3167], ["Ca", 0.0901, 0.9235, 0.7165], ["O", 0.5447, 0.4086, 0.7752], ["O", 0.1756, 0.4798, 0.8831], ["O", 0.1316, 0.7621, 0.7017], ["O", 0.3414, 0.8803, 0.4118], ["O", 0.7138, 0.4258, 0.3908], ["O", 0.276, 0.2686, 0.2269], ["Al", 0.94, 0.4683, 0.5802], ["Ca", 0.3959, 0.3521, 0.3416], ["Ca", 0.8467, 0.0533, 0.851], ["Ca", 0.8518, 0.1919, 0.4988], ["O", 0.5095, 0.3433, 0.6741], ["Ca", 0.7199, 0.535, 0.8246], ["O", 0.5492, 0.1282, 0.3642], ["O", 0.3437, 0.3059, 0.5891], ["O", 0.664, 0.9661, 0.4194], ["O", 0.0659, 0.641, 0.4103], ["O", 0.1063, 0.5427, 0.5852], ["Ca", 0.2671, 0.6068, 0.2515], ["O", 0.1098, 0.0088, 0.4109], ["O", 0.7359, 0.231, 0.4495], ["Ca", 0.5979, 0.1899, 0.2746], ["Al", 0.6098, 0.4661, 0.7172], ["Al", 0.5752, 0.2831, 0.3747], ["Ca", 0.5465, 0.0492, 0.4503], ["O", 0.7794, 0.8217, 0.4039], ["O", 0.3599, 0.0933, 0.2288], ["Al", 0.3528, 0.954, 0.2452], ["Al", 0.582, 0.8731, 0.537], ["Ca", 0.7561, 0.793, 0.7442], ["Al", 0.9395, 0.0276, 0.2577], ["O", 0.6544, 0.0309, 0.5239], ["O", 0.1971, 0.866, 0.5733], ["Al", 0.116, 0.4467, 0.7362], ["Al", 0.3149, 0.9446, 0.801], ["O", 0.6586, 0.884, 0.8875], ["Ca", 0.059, 0.0845, 0.3469], ["O", 0.8379, 0.3942, 0.2768], ["O", 0.2461, 0.7968, 0.2258], ["O", 0.8547, 0.3238, 0.6085], ["O", 0.7581, 0.1543, 0.2914], ["O", 0.2452, 0.6123, 0.7314], ["O", 0.7195, 0.731, 0.8349], ["Ca", 0.211, 0.4604, 0.6148], ["O", 0.5035, 0.8033, 0.8164], ["O", 0.5347, 0.4369, 0.493], ["Ca", 0.1842, 0.3355, 0.284], ["Ca", 0.4263, 0.4008, 0.8447], ["Ca", 0.9457, 0.2266, 0.6418], ["O", 0.2645, 0.9263, 0.3037], ["Ca", 0.812, 0.8109, 0.5104], ["Ca", 0.7839, 0.6538, 0.6362], ["Ca", 0.9803, 0.7756, 0.4185], ["Ca", 0.302, 0.0477, 0.374], ["O", 0.1298, 0.3602, 0.6875], ["Ca", 0.2893, 0.4471, 0.4327], ["O", 0.0775, 0.0261, 0.2476], ["O", 0.974, 0.2497, 0.8596], ["Ca", 0.6463, 0.5486, 0.4282], ["O", 0.6563, 0.6488, 0.3165], ["Ca", 0.5414, 0.0778, 0.5753], ["O", 0.4549, 0.588, 0.8581], ["O", 0.2963, 0.6306, 0.4375], ["Ca", 0.8771, 0.433, 0.4352], ["Al", 0.2418, 0.1195, 0.2541], ["O", 0.4081, 0.1028, 0.8106], ["O", 0.7607, 0.4708, 0.7132], ["Al", 0.7868, 0.3629, 0.7513], ["O", 0.4373, 0.2506, 0.4078], ["Ca", 0.6658, 0.9439, 0.2779], ["Al", 0.2736, 0.7645, 0.7133], ["O", 0.5934, 0.7572, 0.5049], ["Ca", 0.2121, 0.2235, 0.6682], ["Al", 0.022, 0.2813, 0.3949], ["O", 0.0794, 0.6345, 0.8184], ["O", 0.6234, 0.6104, 0.7038], ["O", 0.2706, 0.433, 0.5212], ["Al", 0.8905, 0.8085, 0.8308], ["O", 0.2328, 0.692, 0.3146], ["Al", 0.1344, 0.3354, 0.8495], ["O", 0.0348, 0.3487, 0.4522], ["O", 0.4008, 0.0339, 0.5103], ["O", 0.7885, 0.3967, 0.8131], ["O", 0.6503, 0.222, 0.7373], ["O", 0.1542, 0.8972, 0.7963], ["Al", 0.2152, 0.2833, 0.5476], ["Ca", 0.9994, 0.6988, 0.5235], ["O", 0.6354, 0.0725, 0.6519], ["Al", 0.5846, 0.7372, 0.8534], ["Al", 0.9179, 0.2872, 0.2894], ["O", 0.4755, 0.5542, 0.3887], ["O", 0.3674, 0.8908, 0.7524], ["Ca", 0.4712, 0.6588, 0.6963], ["H", 0.9616, 0.7078, 0.3112], ["H", 0.3641, 0.3239, 0.2209], ["H", 0.8927, 0.4545, 0.2528], ["H", 0.815, 0.0398, 0.1944], ["H", 0.3301, 0.8909, 0.8824], ["H", 0.5182, 0.0106, 0.9209], ["H", 0.2015, 0.4927, 0.9168], ["H", 0.5935, 0.3836, 0.9127]]}, "definitions": "The barrier for holes is the channel's valence edge less the insulator's, and that for electrons is the insulator's conduction edge less the channel's. By our own rule, the glass's valence edge passes over one filled level for every 20 anions, which in oxides usually puts it 0.2 to 0.7 eV under the highest, and with nitrogen can put it further. Its conduction edge passes over up to as many empty levels that are spread over fewer than ten atoms.", "run_times": ["r²SCAN and HSE06 on the channel in our DFT code, 2 runs (3 to 12 atoms): 17 to 235 s each on 16 vCPUs (AMD EPYC, Intel Xeon).", "melt, quench and vibrations of the glass with PET-MAD, 6 runs (121 atoms): 2,445 to 3,901 s each on 4 vCPUs (AMD EPYC).", "r²SCAN relaxation of the glass in our DFT code, 6 runs (121 atoms): 90 to 848 s each on 16 vCPUs (AMD EPYC).", "levels of the glass in our DFT code, once with HSE06 and twice with dielectric-dependent PBE0, 6 runs (121 atoms): 281 to 535 s each on 16 vCPUs (AMD EPYC, Intel Xeon).", "melt and quench of the film with PET-MAD, 16 runs (177 atoms): 2,945 to 3,987 s each on 4 vCPUs (AMD EPYC).", "relaxation of the sheet on the film with PET-MAD and D3, 16 runs (213 atoms): 524 to 851 s each on 4 vCPUs (AMD EPYC, Intel Xeon).", "r²SCAN+rVV10 relaxation of the stack in our DFT code, 15 runs (213 atoms): 108 to 261 s each on 16 vCPUs (AMD EPYC, Intel Xeon).", "r²SCAN+rVV10 relaxation of the stack in our DFT code, with no result as it stopped with an error, 2 runs: 230 to 314 s each on 16 vCPUs (AMD EPYC)."]}